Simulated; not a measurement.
{"formula": "ZrS3", "space_group": "P2_1/m", "property": "relaxed structure and ground state", "method": {"name": "vdW-DF-cx", "program": "VASP 6.6.1", "in_general": "The crystal is relaxed with density functional theory in VASP, a plane-wave PAW code, using vdW-DF-cx, a nonlocal van der Waals functional, with spin. DFT starts from a learned potential's guess (PET-MAD or PET-OMat) where that lies near the starting structure, and from the starting structure too where the guess goes far. A few collinear magnetic orders are tried wherever a moment survives, and the relaxation keeps the starting symmetry unless such an order lowers it. All this is at 0 K, for perfectly ordered crystals, without zero-point energy, spin–orbit coupling or a Hubbard U. VASP gives the energies, forces and stresses, and our own optimiser moves the atoms and the cell, with the stress corrected for the finite cutoff."}, "values": {"volume_Å3_per_atom": 20.44, "density_g_per_cm3": 3.81, "formation_energy_eV_per_atom": -1.334, "band_gap_eV": 0.99, "least_direct_gap_eV": 1.16, "magnetic_order": "none"}, "structure": {"cell": {"a": 5.106, "b": 3.607, "c": 8.951, "beta": 97.32}, "sites": [["Zr", "2e", 0.2153, 0.25, 0.3448], ["S", "2e", 0.0311, 0.25, 0.8295], ["S", "2e", 0.6226, 0.25, 0.8331], ["S", "2e", 0.7372, 0.25, 0.4441]], "relaxed_in": "vdW-DF-cx", "starting_structure": "a calculated one from the Materials Project", "before_relaxation": {"space_group": "P2_1/m", "cell": {"a": 5.178, "b": 3.652, "c": 9.198, "beta": 97.42}, "sites": [["Zr", "2e", 0.2152, 0.25, 0.3482], ["S", "2e", 0.0234, 0.25, 0.8238], ["S", "2e", 0.6257, 0.25, 0.8241], ["S", "2e", 0.7379, 0.25, 0.4472]]}}, "notes_on_the_results": {"notes": ["Relaxed ZrS₃: space group P2_1/m, 8 atoms in the primitive cell, 20.44 Å³ per atom, 3.81 g/cm³", "Neighbours: Zr has 8 S (4 at 2.60, 2 at 2.61 and 2 at 2.70 Å). S1 has 1 S at 2.09 Å and 2 Zr at 2.60 Å. S2 has 1 S at 2.09 Å and 2 Zr at 2.61 Å. S3 has 4 Zr (2 at 2.60 and 2 at 2.70 Å). The shortest Zr–Zr distance is 3.61 Å.", "The strongest bonds, judged by their lengths, form layers, and the shortest contact between those is S–S at 3.59 Å.", "Formation energy: −1.334 eV per atom, from hcp Zr (space group P6_3/mmc) and orthorhombic S₈ (space group Fddd).", "Magnetism: no moments survive from a start with parallel spins.", "Band gap (vdW-DF-cx): 0.99 eV, indirect, from a point near k = (0.2, 0, −0.04) to the zone-boundary point k = (0, 0, 0.5). The least direct gap is 1.16 eV, at a point near k = (0.1, 0, 0.08). Here k is in the reciprocal axes of the conventional cell."]}, "run_times": {"this_calculation": ["VASP, vdW-DF-cx single point (8 atoms, 32 k-points, spin-polarised, light settings): 28 s on 16 vCPUs (AMD EPYC).", "The learned potential PET-OMat, finite-difference Hessian to precondition DFT's relaxation, 2 runs (8 atoms): 10 s each on 4 vCPUs (AMD EPYC).", "VASP, vdW-DF-cx relaxation, 2 runs (8 atoms): 2.9 min (32 k-points, 6 steps) and 4.2 min (120 k-points, 3 steps) on 16 vCPUs (AMD EPYC).", "VASP, vdW-DF-cx single point with band energies (8 atoms, 60 k-points, bands at 163 k-points): 93 s on 16 vCPUs (Intel Xeon).", "Together these used 2.5 vCPU-hours."]}}